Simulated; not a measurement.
{"fragment": "SiI2OH", "formula": "SiHOI2", "face": "tetragonal MoSi₂(112)", "about": "Part of a network of reactions for the thermal atomic layer deposition of MoSi2 on itself. The slab was cut from the crystal at rev-vdW-DF2's lattice (a = 3.215, c = 7.867 Å), and is 8.3 Å thick, with its lowest 57% of atoms held and Si outermost. In rev-vdW-DF2 it had the lowest surface energy of 19 endings of 9 low-index faces that aren't polar, each in its smallest cell, at chemical potentials midway between those of the film's equilibria with its two neighbouring solids. In rev-vdW-DF2's tests of this slab with Cl, CO and an adatom, a finer k-mesh than the energies' moved an energy of adsorption by up to 0.02 eV (1.8%), a wider cell (where the site was the same) by 0.03 eV (2.3%), and more held layers by 0.09 eV (7.4%), where the percentages are of those energies' mean size. Its outer atoms shift off their symmetric places, in patterns that lie within 0.02 eV a cell of one another. The film is taken to be this form of the crystal, though it may grow in another, or be amorphous.", "method": "Plane-wave PAW DFT. rev-vdW-DF2 made the structures and vibrations, from starts that learned potentials proposed, and r²SCAN+rVV10, optB88-vdW and RPBE are single points on those structures. optB88-vdW is close kin to rev-vdW-DF2, so their agreement shows little, and RPBE has no dispersion, so it binds large fragments too weakly. A star marks what is adsorbed. Each fragment is alone in its cell on a clean face, where a film that grows is crowded and rough. Energies are electronic, with no zero-point energy unless they say so. The slab is Mo24Si60, with its lowest 48 atoms held, in a cell of 1.24 nm² by 25 Å, with a dipole correction. Its k-mesh is 2×2 shifted for structures and 3×3 for energies, which are extrapolated from a Gaussian smearing of 0.2 eV. Each energy had a search for lower electronic states. rev-vdW-DF2's also tested for a magnet, and the other methods have spin only where it found one. Free molecules and solids were relaxed in rev-vdW-DF2 too, in cells and meshes of their own, and each method has one cutoff for them and the slab. Atoms count as bonded within 1.22 times the sum of their covalent radii plus 0.1 Å, and hollows of different stacking aren't told apart. Wavenumbers are with the slab held still, so by the reduced mass the stretch of a bond to one of its atoms is too low, by up to about half where that atom is much the lighter.", "search": "The learned potential PET-MAD relaxed 56 starts, which were made by docking it at random sites. It then tried 32 changes to the lowest. Another learned potential relaxed 96 more starts. DFT relaxed 5 of the proposed structures.", "known_errors": ["Against 9 binding energies of H, O and small molecules on Ru, Rh and Ir, derived from measurements, the mean absolute error was 0.33 eV (29% of the mean size) in rev-vdW-DF2, 0.49 (43%) in r²SCAN+rVV10, 0.33 (29%) in optB88-vdW and 0.29 (25%) in RPBE. In rev-vdW-DF2, all of them were too strong. RPBE's error is mostly that of NH₃ and two alkanes, which it binds too weakly or not at all. In rev-vdW-DF2, 7 differences between them of over 0.2 eV (0.61 on average) were 25% off, and 100% had the right sign. So rev-vdW-DF2 missed our pass mark (0.2 eV and 25%, with differences under 50% off and 85% right in sign). Trends between faces are barely tested. No measured case had a halogen, a precursor or a large ligand, or was on Mo or a compound.", "A random 75 early fragments were searched again, about three times as hard and from another seed. In rev-vdW-DF2 that found a state over 0.1 eV lower (3% of a mean formation energy) in 6 of them, by at most 0.8 eV. The larger ones among them had had about 50 to 65 starts on PET-MAD, where later ones have 112."], "first_starts_that_became_something_else_on_PET-MAD": {"SiIOH* + I*": 11, "SiI2* + OH*": 3}, "formation_energy_eV": {"reaction": "H2O(g) + SiH4(g) + 2 HI(g) → SiI2OH* + 3.5 H2(g)", "rev-vdW-DF2": -3.64, "r²SCAN+rVV10": -3.79, "optB88-vdW": -3.65, "RPBE": -2.3, "range": "1.49 eV, 45% of their mean size (0.15 eV without RPBE)", "signs": "agree"}, "in_rev-vdW-DF2": {"bonded": "Si to 1 Mo and 2 Si; I to 1 Si (×2)", "bonds_to_the_slab_Å": {"Si3–Mo(s)": [2.46], "Si3–Si(s)": [2.78, 2.8], "I4–Si(s)": [2.82], "I5–Si(s)": [2.69]}, "own_bonds_Å": {"O1–H2": 0.99, "O1–Si3": 1.65, "Si3–I4": 2.64, "Si3–I5": 2.77}, "bader_charge_e": -0.28, "bader_charges_e": {"O1": -1.4, "H2": 0.56, "Si3": 1.27, "I4": -0.35, "I5": -0.36}, "work_function_eV": {"clean": 4.58, "with_it": 4.57}, "d_band_centre_of_the_bonded_atoms_when_clean_eV": -0.28, "largest_move_of_a_slab_atom_Å": 0.33, "poses_and_their_eV_above_it_on_the_structures_mesh": [["Si to 1 Mo and 2 Si; I to 1 Si (×2)", 0.0], ["Si to 1 Si", 0.12], ["Si to 1 Si", 0.14]], "structure_Å": "O1 0.00 0.00 2.14; H2 -0.76 0.30 1.60; Si3 1.22 -0.77 1.34; I4 3.23 0.17 2.77; I5 0.78 -3.16 2.67; Mo(s) 1.70 -1.16 -1.04; Si(s) 0.92 1.26 -0.53; Si(s) 0.39 -3.09 0.01; Si(s) 3.81 0.20 0.01"}, "doubts": ["Some of these results are doubtful; see the notes after them."], "notes_on_the_results": {"doubts": ["In DFT 2 of its 5 starts didn't stay whole, and the lowest of those became SiI2* + OH*, so this minimum may be a high and short-lived one, whose energy is no guide to how strongly the face binds it."]}, "run_times": ["a search for a fragment's poses with the learned potential PET-MAD (89 atoms): 245 s on 16 vCPUs (AMD EPYC).", "relaxations with a learned potential, and not DFT (89 atoms): 12 s on one shared H100.", "rev-vdW-DF2 relaxation of a slab, 6 runs (84 to 89 atoms): 23 to 230 s each on 16 vCPUs (AMD EPYC, Intel Xeon).", "rev-vdW-DF2 single point on a slab, with a search for lower electronic states, 3 runs (84 to 89 atoms): 16 to 513 s each on 16 vCPUs (AMD EPYC).", "r²SCAN+rVV10 single point on a slab, with a search for lower electronic states, 2 runs (84 to 89 atoms): 92 to 117 s each on 16 vCPUs (AMD EPYC).", "optB88-vdW single point on a slab, with a search for lower electronic states, 2 runs (84 to 89 atoms): 29 to 48 s each on 16 vCPUs (AMD EPYC).", "RPBE single point on a slab, with a search for lower electronic states, 2 runs (84 to 89 atoms): 28 to 41 s each on 16 vCPUs (AMD EPYC).", "rev-vdW-DF2 force constants of an adsorbate by finite differences in the DFT code (89 atoms): 1,020 s on 16 vCPUs (Intel Xeon)."]}